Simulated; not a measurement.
{"formula": "C12H18IN", "space_group": "P2_1", "property": "refractive index and optical absorption", "method": {"name": "r²SCAN+rVV10 by independent particles, moved to HSE06's gap, without excitons, local fields, phonons or spin–orbit coupling", "program": "dft", "known_error": "In our tests on three crystals of molecules or rare-gas atoms the refractive index was 6 to 9% too high, partly because their relaxed cells are denser than the measured ones."}, "notes": ["Local fields, which are strong in a molecule or a molecular ion, would lower the index most along its bonds, and can halve the birefringence. If p, d or f levels of I form a band edge, spin–orbit coupling mixes them, which can brighten a weak or forbidden transition, though not one that parity forbids.", "The onsets rest on HSE06's gap, which is too narrow in such crystals, and leave out excitons, which lower a real edge and so take back much of that error, or reverse it. In our two tests, that gap lay 0.3 and 0.4 eV above the measured edge of absorption.", "Coordinates of k are in the reciprocal axes of the conventional cell.", "The remaining notes are on the crystal's structure and ground state.", "In a crystal of molecules, the gap in r²SCAN+rVV10 was typically 35 to 45% narrower than by G₀W₀ in our tests.", "With spin–orbit coupling a gap in r²SCAN+rVV10 is usually too narrow, so it needn't be nearer the real one than the gap without."], "caution": "Some of these results are doubtful; see the notes after them.", "values": {"refractive_index_at_long_wavelengths": 1.73, "electronic_permittivity": 2.99, "refractive_index_at_589_nm": 1.76, "refractive_index_at_589_nm_by_polarisation": {"at 22° from c": 1.64, "along b": 1.82, "at 29° from a": 1.83}, "birefringence_at_long_wavelengths": 0.161, "birefringence_at_589_nm": 0.183, "abbe_number": 28, "onset_of_direct_absorption_at_1_per_μm_eV": 4.5, "onset_above_band_gap_eV": 0.03, "onset_of_direct_absorption_at_10_per_μm_eV": 4.6, "direct_absorption_at_589_nm_per_μm": 0, "efficiency_of_an_ideal_solar_cell_0.5_μm_thick_by_direct_absorption_percent": 0.0}, "structure": {"cell": {"a": 8.496, "b": 7.506, "c": 9.664, "beta": 97.22}, "sites": [["C", "2a", 0.0283, 0, 0.1341], ["C", "2a", 0.1318, 0.0119, 0.378], ["C", "2a", 0.2811, 0.1597, 0.2088], ["C", "2a", 0.2879, 0.7709, 0.0782], ["C", "2a", 0.2867, 0.8384, 0.2268], ["C", "2a", 0.2957, 0.6137, 0.6057], ["C", "2a", 0.2948, 0.4295, 0.5903], ["C", "2a", 0.3996, 0.6128, 0.0736], ["C", "2a", 0.4263, 0.3282, 0.643], ["C", "2a", 0.4284, 0.7016, 0.6727], ["C", "2a", 0.4403, 0.1007, 0.2769], ["C", "2a", 0.4419, 0.9156, 0.2905], ["H", "2a", 0.0381, 0.6188, 0.8435], ["H", "2a", 0.0378, 0.3798, 0.8466], ["H", "2a", 0.056, 1.0035, 0.0271], ["H", "2a", 0.0596, 0.8956, 0.3934], ["H", "2a", 0.0646, 0.1341, 0.386], ["H", "2a", 0.1676, 0.7294, 0.0384], ["H", "2a", 0.1922, 0.6906, 0.5651], ["H", "2a", 0.1909, 0.3645, 0.5363], ["H", "2a", 0.2383, 0.0122, 0.453], ["H", "2a", 0.231, 0.2781, 0.2524], ["H", "2a", 0.2399, 0.7341, 0.2893], ["H", "2a", 0.2761, 0.1768, 0.0958], ["H", "2a", 0.3206, 0.8776, 0.01], ["H", "2a", 0.3694, 0.5074, 0.1438], ["H", "2a", 0.3892, 0.5581, 0.9681], ["H", "2a", 0.4249, 0.1846, 0.6311], ["H", "2a", 0.4271, 0.8453, 0.6842], ["H", "2a", 0.4765, 0.1495, 0.8953], ["N", "2a", 0.1772, 0.0016, 0.2333], ["I", "2a", 0.0587, 0.0135, 0.7332]], "relaxed_in": "r²SCAN+rVV10", "starting_structure": "a measured one from the Crystallography Open Database"}, "ground_state": {"method": "r²SCAN+rVV10", "program": "dft", "energy_above_hull_meV_per_atom": 126, "magnetic_order": "none"}, "notes_on_the_results": {"notes": ["Every transition is moved up by 0.75 eV, which makes the least direct gap 4.48 eV, as in HSE06. That is also its band gap, to within 0.02 eV.", "The transition across r²SCAN+rVV10's least direct gap, at a point near k = (0.33, 0, −0.11), is weak: its Kane energy 2|p|²/m is 0.03 eV, as a mean over polarisations. The first transition at that point whose mean Kane energy is 1 eV or more lies 1.23 eV higher.", "The polarisations' onsets lie close together: their spread, from where one reaches 1 per μm to where all do, is 0.07 eV.", "Up to 11 eV, the mean ε₂, smoothed by 0.1 eV, has peaks of 1.5 at 4.8 eV, 5.4 at 6.0 eV, 2.0 at 7.1 eV and 1.9 at 8.0 eV.", "Spin–orbit coupling, which is left out, narrows the least direct gap by 0.26 eV, and may move the onsets by as much."]}, "run_times": {"this_property": ["HSE06 single point with band energies (64 atoms, 12 k-points, bands at 8 k-points): 39 s on 16 vCPUs (AMD EPYC).", "r²SCAN+rVV10 single point with independent-particle optics (64 atoms, 36 k-points, 18-point k-mesh for the optics, 239 bands, k·p interpolation between the k-points): 32 s on 16 vCPUs (AMD EPYC).", "r²SCAN+rVV10 single point with independent-particle optics (64 atoms, 36 k-points, 1 k-point for the optics, 96 empty bands): 41 s on 16 vCPUs (Intel Xeon).", "Together these used 30 vCPU-minutes."]}}